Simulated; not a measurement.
{"formula": "TiCoSi", "space_group": "P2_1/m", "property": "relaxed structure and formation energy", "method": {"name": "r²SCAN", "program": "dft", "known_error": "On magnetic metals in our tests, it missed measured formation enthalpies by 0.08 eV per atom and volumes by 2% on average. Its competing phases and elements may have used any of our builds. Put on one zero, their energies agreed within 0.13 meV per atom in nine of ten, but about one magnetic run in fifty ended in another state."}, "notes": ["A learned potential took the relaxation's first steps, and DFT finished it. No distortion of lower symmetry was looked for, except any that an order of spins or orbitals brings, so the crystal may be unstable against one.", "The hull is built from a list of measured and predicted phases of these elements, in the same method. Most of those were relaxed by a learned potential and then loosely by DFT, which in a few left the potential's cell as it was.", "In our tests the cohesive energies of 22 transition metals missed by 0.4 eV per atom on average, and a compound carries its elements' errors in proportion.", "The states at the Fermi level are averaged over about 0.1 eV.", "A label such as Ti1 counts that element's sites, in the structure's order.", "The formation energy is relative to ω-Ti (lower in r²SCAN than its usual form), ferromagnetic fcc Co (lower in r²SCAN than its usual form) and diamond Si.", "r²SCAN puts the magnetic metals Cr, Fe and Co too low in energy beside many of their compounds, so one that has been made can seem unstable, most of all where that element is among its competing phases. In our tests, the formation energies of CoSb, Co₂P, Zr₂Co, HfCo₂, FeGe, FeSi and Cr₃Si lay about 0.1 to 0.2 eV per atom above measured ones, but those of Pt's alloys with Cr or Fe (CrPt₃, FePt, FePt₃ and Fe₃Pt) lay about as far below.", "r²SCAN can give a metal moments that are too large, or that the real one lacks, and can choose the wrong order."], "caution": "Some of these results are doubtful; see the notes after them.", "structure": {"cell": {"a": 6.031, "b": 3.723, "c": 10.317, "beta": 90.84}, "sites": [["Ti", "2e", -0.0028, 0.25, 0.3034], ["Ti", "2e", 0.5035, 0.25, 0.3627], ["Ti", "2e", 0.6732, 0.25, 0.0718], ["Co", "2e", 0.019, 0.25, 0.9107], ["Co", "2e", 0.1518, 0.25, 0.5408], ["Co", "2e", 0.6521, 0.25, 0.7898], ["Si", "2e", 0.228, 0.25, 0.0977], ["Si", "2e", 0.2797, 0.25, 0.7533], ["Si", "2e", 0.7748, 0.25, 0.5734]], "relaxed_in": "r²SCAN", "before_relaxation": {"source": "a calculated one from the Alexandria database", "space_group": "P2_1/m", "cell": {"a": 6.109, "b": 3.668, "c": 10.465, "beta": 90.12}, "sites": [["Ti", "2e", 0.0045, 0.25, 0.3005], ["Ti", "2e", 0.5158, 0.25, 0.3733], ["Ti", "2e", 0.6665, 0.25, 0.0746], ["Co", "2e", 0.0161, 0.25, 0.9095], ["Co", "2e", 0.1466, 0.25, 0.5419], ["Co", "2e", 0.6501, 0.25, 0.793], ["Si", "2e", 0.2278, 0.25, 0.0928], ["Si", "2e", 0.2786, 0.25, 0.7516], ["Si", "2e", 0.7714, 0.25, 0.5773]]}}, "values": {"formation_energy_eV_per_atom": -0.744, "energy_above_hull_meV_per_atom": 18, "cohesive_energy_eV_per_atom": 5.44, "band_gap_eV": 0.0, "states_at_fermi_level_per_eV_per_atom": 0.4, "unenhanced_sommerfeld_coefficient_mJ_per_K2_per_mol_of_atoms": 0.93, "density_g_per_cm3": 5.8, "volume_Å3_per_atom": 12.87, "magnetic_order": "ferrimagnetic", "kind_of_order_is_decided_in_this_method": false, "net_moment_μB_per_formula_unit": 0.01, "dimensions_of_bonding": 3, "is_polar": false, "nearest_neighbours_Å": {"Co–Si": 2.25, "Ti–Si": 2.56}, "neighbours": {"Ti1": "5 Si (3 at 2.56 and 2 at 2.63 Å), 7 Co at 2.61 to 2.99 Å and 3 Ti (1 at 3.05, 1 at 3.06 and 1 at 3.11 Å)", "Ti2": "5 Si (2 at 2.58, 2 at 2.60 and 1 at 2.70 Å), 5 Co (2 at 2.60, 1 at 2.83 and 2 at 2.95 Å) and 5 Ti at 3.05 to 3.39 Å [1 more Si at 3.18 Å]", "Ti3": "5 Si (2 at 2.61, 2 at 2.63 and 1 at 2.70 Å), 6 Co at 2.63 to 3.07 Å and 4 Ti (1 at 3.06, 2 at 3.15 and 1 at 3.19 Å)", "Co1": "4 Si (1 at 2.28, 1 at 2.29 and 2 at 2.38 Å), 3 Co (1 at 2.52 and 2 at 2.63 Å) and 5 Ti (2 at 2.63, 1 at 2.69 and 2 at 2.89 Å) [distorted cuboctahedron]", "Co2": "4 Si (2 at 2.25, 1 at 2.30 and 1 at 2.31 Å), 6 Ti at 2.61 to 2.95 Å and 2 Co at 2.74 Å", "Co3": "4 Si (1 at 2.27, 2 at 2.30 and 1 at 2.36 Å), 1 Co at 2.52 Å and 7 Ti at 2.60 to 3.07 Å", "Si1": "5 Co (1 at 2.29, 2 at 2.30 and 2 at 2.38 Å) and 4 Ti (1 at 2.56, 2 at 2.63 and 1 at 2.70 Å)", "Si2": "3 Co (1 at 2.27, 1 at 2.28 and 1 at 2.31 Å) and 6 Ti (2 at 2.56, 2 at 2.58 and 2 at 2.61 Å)", "Si3": "4 Co (2 at 2.25, 1 at 2.30 and 1 at 2.36 Å) and 5 Ti (2 at 2.60, 2 at 2.63 and 1 at 2.70 Å)"}, "shortest_distances_of_other_pairs_Å": {"Si–Si": 3.54}, "lowest_mixture_of_other_formulas": [{"formula": "Co2TiSi", "space_group": "Fm-3m", "share_of_atoms": 0.588, "formation_energy_eV_per_atom": -0.685, "structure_is_from": "the Materials Project"}, {"formula": "Ti5Si4", "space_group": "P4_12_12", "share_of_atoms": 0.265, "formation_energy_eV_per_atom": -0.819, "structure_is_from": "the Materials Project"}, {"formula": "Ti4Co4Si7", "space_group": "I4/mmm", "share_of_atoms": 0.147, "formation_energy_eV_per_atom": -0.704, "structure_is_from": "the Materials Project"}], "energy_above_that_mixture_meV_per_atom": -21}, "notes_on_the_results": {"notes": ["The crystal lies 18 meV per atom above another structure of this formula, one from the Materials Project in space group Pnma. That structure has a formation energy of −0.762 eV per atom and 12.9 Å³ per atom, and is listed with 12 atoms in its primitive cell. On its own mesh of k-points, that structure's gap is zero in r²SCAN. The Materials Project or the COD lists a sample in that space group.", "The magnetic order is undecided, since the lowest states are too close to rank with confidence."]}, "run_times": {"relaxation_and_ground_state": ["The learned potential PET-OMat, first guess at the structure, which DFT may not use (18 atoms): 12 s on 4 vCPUs (Intel Xeon).", "r²SCAN single point (18 atoms, 48 k-points, spin-polarised): 65 s on 4 vCPUs (Intel Xeon).", "r²SCAN single point, 38 runs: from 8 s (18 atoms, 144 k-points, light settings) to 3.8 min (36 atoms, 72 k-points, spin-polarised, light settings) on 16 vCPUs (Intel Xeon), summing to 43 min.", "r²SCAN relaxation, 3 runs (spin-polarised, 6 steps): from 47 s (18 atoms, 160 k-points) to 2.3 min (36 atoms, 80 k-points) on 16 vCPUs (Intel Xeon), summing to 4.3 min.", "r²SCAN single point, 12 runs (spin-polarised, light settings): from 1.7 min to 9.5 min (both of those: 18 atoms, 144 k-points) on 16 vCPUs (Intel Xeon), summing to 59 min.", "r²SCAN single point (36 atoms, 84 k-points, spin-polarised, light settings): 12 min on 32 vCPUs (Intel Xeon).", "r²SCAN single point with band energies (18 atoms, 384 k-points, bands at 288 k-points, spin-polarised): 2.1 min on 16 vCPUs (Intel Xeon).", "Together these used 35 vCPU-hours."]}}